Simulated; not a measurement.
{"formula": "SrGe2O3S2", "space_group": "P2_1/c", "property": "relaxed structure and formation energy", "method": {"name": "r²SCAN", "program": "dft", "known_error": "On oxides and halides in our tests, it missed measured formation enthalpies by 0.07 eV per atom and volumes by 1% on average. Its competing phases and elements may have used any of our builds. Put on one zero, their energies agreed within 0.13 meV per atom in nine of ten, but about one magnetic run in fifty ended in another state."}, "notes": ["A learned potential took the relaxation's first steps, and DFT finished it. No distortion of lower symmetry was looked for, except any that an order of spins or orbitals brings, so the crystal may be unstable against one.", "The hull is built from a list of measured and predicted phases of these elements, in the same method. Most of those were relaxed by a learned potential and then loosely by DFT, which in a few left the potential's cell as it was.", "A label such as Ge1 counts that element's sites, in the structure's order.", "Our list of phases has no other structure of this formula, so none was compared.", "The gap in r²SCAN is typically 20 to 30% too narrow, by our tests."], "structure": {"cell": {"a": 7.374, "b": 9.16, "c": 8.848, "beta": 95.02}, "sites": [["Sr", "4e", 0.1666, 0.0914, 0.2757], ["Ge", "4e", 0.3995, 0.7067, 0.4557], ["Ge", "4e", 0.4084, 0.078, 0.749], ["O", "4e", 0.4084, 0.6193, 0.8651], ["O", "4e", 0.4172, 0.2109, 0.8976], ["O", "4e", 0.4972, 0.0858, 0.1729], ["S", "4e", 0.1407, 0.643, 0.516], ["S", "4e", 0.1484, 0.0986, 0.6294]], "relaxed_in": "r²SCAN", "before_relaxation": {"source": "a calculated one from the Open Quantum Materials Database", "space_group": "P2_1/c", "cell": {"a": 7.289, "b": 9.194, "c": 8.802, "beta": 94.71}, "sites": [["Sr", "4e", 0.1639, 0.0944, 0.275], ["Ge", "4e", 0.3962, 0.7081, 0.4585], ["Ge", "4e", 0.405, 0.076, 0.7467], ["O", "4e", 0.405, 0.6161, 0.8681], ["O", "4e", 0.4124, 0.2106, 0.8968], ["O", "4e", 0.4976, 0.0876, 0.1735], ["S", "4e", 0.1331, 0.6437, 0.52], ["S", "4e", 0.1412, 0.0994, 0.6272]]}}, "values": {"formation_energy_eV_per_atom": -1.767, "energy_above_hull_meV_per_atom": 0, "cohesive_energy_eV_per_atom": 4.77, "band_gap_eV": 3.13, "gap_is_direct": false, "least_direct_gap_eV": 3.16, "density_g_per_cm3": 3.85, "volume_Å3_per_atom": 18.6, "magnetic_order": "none", "dimensions_of_bonding": 3, "is_polar": false, "nearest_neighbours_Å": {"Ge–O": 1.77, "Ge–S": 2.11, "Sr–O": 2.68}, "neighbours": {"Sr": "3 O (1 at 2.68, 1 at 2.70 and 1 at 2.74 Å) and 5 S at 3.08 to 3.32 Å [1 more S at 3.90 Å]", "Ge1 and Ge2": "3 O at 1.77 to 1.80 Å and 1 S at 2.11 to 2.12 Å [GeO₃S tetrahedron, angles 96 to 125°]", "O1, O2 and O3": "2 Ge at 1.77 to 1.80 Å (120 to 126° apart) and 1 Sr at 2.68 to 2.74 Å", "S1": "1 Ge at 2.11 Å and 2 Sr at 3.14 and 3.32 Å", "S2": "1 Ge at 2.12 Å and 3 Sr (1 at 3.08, 1 at 3.12 and 1 at 3.15 Å)"}, "shortest_distances_of_other_pairs_Å": {"Ge–Ge": 3.09, "Sr–Ge": 3.52}, "lowest_mixture_of_other_formulas": [{"formula": "SrGeOS2", "space_group": "P2_12_12_1", "share_of_atoms": 0.625, "formation_energy_eV_per_atom": -1.729, "structure_is_by_analogy": true}, {"formula": "GeO2", "space_group": "P4_2/mnm", "share_of_atoms": 0.375, "formation_energy_eV_per_atom": -1.818, "structure_is_from": "the Materials Project"}], "energy_above_that_mixture_meV_per_atom": -5}, "measured": ["Measured on SrGe2O3S2 (monoclinic): band gap 3.73 eV.", "Measured on SrGe2O3S2 (monoclinic): density 3.882 g/cm³ (calculated from X-ray cell)."], "notes_on_the_results": {"notes": ["Through its 3 O and 5 S, Sr shares edges with 2 Sr and 2 Ge, and corners with 4 Sr and 7 Ge. Through its 3 O and 1 S, Ge1 shares corners with 5 Sr and 3 Ge (Ge–O–Ge 120 to 126°). Through its 3 O and 1 S, Ge2 shares edges with 2 Sr, and corners with 2 Sr and 3 Ge (Ge–O–Ge 120 to 126°).", "The formation energy is relative to fcc Sr (ferromagnetic in r²SCAN, unlike the real metal; the moments lower that metal by about 8 meV per Sr atom), diamond Ge, O₂ molecules and orthorhombic S₈.", "The relaxed crystal is itself among the listed phases, one from OQMD.", "No moments survive from a start with parallel spins.", "The band gap is indirect, from a point near k = (0.23, 0, 0.34) to Γ. The least direct gap lies at Γ. Here k is in the reciprocal axes of the conventional cell."]}, "run_times": {"relaxation_and_ground_state": ["The learned potential PET-MAD, first guess at the structure, which DFT may not use (32 atoms): 15 s on 4 vCPUs (AMD EPYC).", "r²SCAN single point, 2 runs (32 atoms): 16 s (3×3×3 k-mesh, spin-polarised) and 16 s (60 k-points) on 16 vCPUs (AMD EPYC).", "r²SCAN relaxation (32 atoms, 3×3×3 k-mesh, 6 steps): 18 s on 16 vCPUs (AMD EPYC).", "r²SCAN single point with band energies, 2 runs (32 atoms, 3×3×3 k-mesh): 14 s (bands at 15 k-points) and 36 s (bands at 69 k-points) on 16 vCPUs (AMD EPYC).", "Together these used 28 vCPU-minutes."]}}